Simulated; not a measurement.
{"formula": "CdZn2Te3", "space_group": "Cc", "property": "spontaneous polarisation and its reversal", "method": {"name": "r²SCAN+rVV10, by the Berry phase along a path from a relaxed non-polar structure, at 0 K", "program": "The DFT code, with our own scripts for that structure, the path, the branch and the barrier", "known_error": "The error of these figures isn't known, since our tests against measurement counted no such run."}, "notes": ["Of six far references that were found, DFT was given only the two that a learned potential, PET-OMat, chose after relaxing each itself. No value here is the potential's.", "References were sought only in the crystal's primitive cell. An antipolar order that needs a larger cell wasn't tried, and could lie far lower, even below the crystal.", "The search can miss a real ferroelectric, as in our tests it did NaNO₂, which reverses by turning its groups.", "Spin–orbit coupling, which the path leaves out, may narrow the gap along it, and if it closes the gap the polarisation doesn't hold.", "The remaining notes are on the crystal's structure and ground state.", "The gap in r²SCAN+rVV10 is typically 20 to 30% too narrow, by our tests.", "With spin–orbit coupling a gap in r²SCAN+rVV10 is usually too narrow, so it needn't be nearer the real one than the gap without."], "caution": "Some of these results are doubtful; see the notes after them.", "values": {"spontaneous_polarisation_μC_per_cm2": null, "switching_barrier_upper_bound_meV_per_atom": null, "polar_well_depth_upper_bound_meV_per_atom": null, "ideal_switching_field_upper_bound_MV_per_cm": null}, "structure": {"cell": {"a": 7.614, "b": 13.23, "c": 7.596, "beta": 109.18}, "sites": [["Cd", "4a", 0, 0.086, 0], ["Zn", "4a", 0.0006, 0.4169, 0.0019], ["Zn", "4a", 0.0008, 0.2542, 0.5026], ["Te", "4a", 0.1092, 0.4183, 0.3699], ["Te", "4a", 0.133, 0.2598, 0.8716], ["Te", "4a", 0.1357, 0.0927, 0.3904]], "relaxed_in": "r²SCAN+rVV10", "starting_structure": "a calculated one from the Alexandria database"}, "ground_state": {"method": "r²SCAN+rVV10", "program": "dft", "energy_above_hull_meV_per_atom": 5, "magnetic_order": "none"}, "notes_on_the_results": {"notes": ["This run failed a check, so its figures are only in these notes, as calculated, and aren't given as values. The route that was found is so long and so high that it says little of the crystal's own polarisation.", "The polarisation came out as 47.5 μC/cm², along [0.33 0 1]. The polarisation is the change from the reference, a non-polar structure halfway to the reversed crystal, on the one branch that the Berry phase follows over 10 points of a path from there to the crystal, which are interpolated and not relaxed. It is the charge that this route carries, and one that moves other atoms, or turns whole molecules, can give another size or the opposite sign.", "Relaxed with its symmetry held, the reference has space group C2/c, and came out 334 meV per atom above the crystal.", "With its own axes and origin, it has a = 8.051 Å, b = 14.651 Å, c = 6.817 Å and beta = 112.5°, with Cd at 4e (0, 0.0023, 0.25), Zn at 4e (0, 0.2282, 0.25), Zn at 4e (0, 0.5757, 0.25), Te at 4e (0, 0.3974, 0.25) and Te at 8f (0.1742, 0.1313, 0.0707).", "From the reference to the crystal, the crystal's sites move along the polarisation by Cd +0.88, Zn1 +0.89, Zn2 +0.90, Te1 −0.05, Te2 −1.33 and Te3 +1.38 Å, measured from the mean of the Te atoms. The largest shift in any direction is 2.08 Å, of Te.", "Barrier to reversal: at most 618 meV per atom, at 44% of the way from the crystal to the reference. The points between the two are interpolated and not relaxed, so the hump may be far smaller or absent on a better path, and another route could be easier. Without the hump, the barrier would be the reference's own height.", "Ideal switching field: at most 333 MV/cm, from the path's steepest slope of the energy against the polarisation, with the whole crystal turning over at once. Real crystals switch at far lower fields, by moving the walls between domains, if they don't break down first.", "The path has a gap at every point that was calculated, and the reference's is 0.35 eV.", "The search found only far references, which take a large shear, or a shift of over 1.2 Å for some atom or 0.56 Å as a root mean square. A real crystal may well not switch by so long a route.", "A path with a barrier of over 300 meV per atom doesn't show that a field could reverse the crystal."]}, "run_times": {"this_property": ["The learned potential PET-OMat, screening of polarisation-switching paths (12 atoms, 6 paths): 42 s on 4 vCPUs (AMD EPYC).", "r²SCAN+rVV10 relaxation, 4 runs (12 atoms): from 18 s (48 k-points, 6 steps) to 36 s (3×3×3 k-mesh, 21 steps) on 16 vCPUs, summing to 1.8 min.", "r²SCAN+rVV10 single point, 2 runs (12 atoms, 120 k-points): 10 to 17 s each on 16 vCPUs (AMD EPYC).", "r²SCAN+rVV10 single point with band energies, 3 runs (12 atoms, 80 k-points): from 10 s (bands at 17 k-points) to 20 s (bands at 127 k-points) on 16 vCPUs (AMD EPYC), summing to 40 s.", "r²SCAN+rVV10 single point with Berry-phase polarisation, 10 runs (12 atoms, 5×5×5 k-mesh): 9 to 28 s each on 16 vCPUs, summing to 2.5 min.", "Together these used 89 vCPU-minutes."]}}